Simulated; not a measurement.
{"formula": "RbKSn2As2", "space_group": "P3m1", "property": "Bader charges", "method": {"name": "r²SCAN+rVV10, with Bader's analysis of the density", "program": "our DFT code", "known_error": "In our tests on over 100 crystals, our DFT code's and VASP's mean charges of an element differed by 0.01 e in the median, and by about 0.3 e at most, in perchlorates, where our DFT code's match a calculation with all the electrons."}, "notes": ["A Bader charge is not an oxidation state: in a salt it's usually smaller, and in an alloy it also counts how the atoms share the space.", "Our own script averages the atoms' charges, and gives any maximum of the density on a bond between two like atoms of a non-metal or metalloid to those atoms.", "The values leave out spin–orbit coupling."], "caution": "The crystal's structure or ground state is in some doubt; see the notes after the results.", "values": {"mean_charges_e": {"Rb": 0.72, "K": 0.75, "Sn": 0.25, "As": -0.99}, "mean_basin_volumes_Å3": {"Rb": 29.6, "K": 22.9, "Sn": 35.3, "As": 34.4}}, "structure": {"cell": {"a": 4.133, "c": 12.972}, "sites": [["Rb", "1a", 0, 0, 0], ["K", "1b", "1/3", "2/3", 0.5003], ["Sn", "1c", "2/3", "1/3", 0.2255], ["Sn", "1c", "2/3", "1/3", 0.7127], ["As", "1a", 0, 0, 0.3268], ["As", "1b", "1/3", "2/3", 0.8137]], "relaxed_in": "r²SCAN+rVV10", "starting_structure": "a calculated one from the Open Quantum Materials Database"}, "ground_state": {"method": "r²SCAN+rVV10", "program": "our DFT code", "energy_above_hull_meV_per_atom": 0, "magnetic_order": "none"}, "notes_on_the_results": {"notes": ["The remaining notes are on the crystal's structure and ground state.", "At its size, the gap in r²SCAN+rVV10 is typically 20 to 40% too narrow, by our tests, and can be under half the real one."]}, "run_times": {"this_property": ["Our DFT code, r²SCAN+rVV10 single point with Bader charges (6 atoms, 225 k-points): 29 s on 4 vCPUs (Intel Xeon)."]}}